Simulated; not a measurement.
{"material": "amorphous Ga₃₇In₃₃Sn₃₀ oxide", "family": "amorphous oxide semiconductors", "design": {"base": "Ga", "second": "Sn", "second_percent": 30, "third": "In", "third_percent": 33, "fourth": null, "fourth_percent": 0}, "nominal_atomic_percent": {"Ga": 13.96, "In": 12.45, "O": 62.26, "Sn": 11.32}, "method": "One cell of this glass, which learned potentials quenched from the melt and DFT then relaxed. One cell's values scatter about the glass's. Springs kept the hot anions from pairing. So fast a quench leaves more disorder than a real glass has, and the composition may really crystallise or unmix. VASP then calculated the cells in r²SCAN+rVV10 at one k-point, without spin. A cell counts as relaxed if no force is over 0.15 eV/Å. A learned potential proposes how the ions follow a strain or a field, and directions in which it slides are pinned. That can leave one cell's modulus a fifth too high. The moduli are Voigt's averages, an upper bound. Neighbours are counted within 1.32 times the cation's usual distance to its three nearest anions, and their means are over the cations. The mean bond length averages each kind of bond's median. The formation energy is from the elements' crystals and molecules, whose runs had their own cutoff and k-meshes, with no correction. The electrons' responses are plain r²SCAN's. The spectrum is of independent electrons on a finer mesh, with the empty bands raised by HSE06's shift. Tauc's line is fitted where α is 30,000 to 200,000 per cm, and no gap is given where it ends well below the cells' lowest transitions. The index is at 633 nm, from ε∞ in a finite field, with that spectrum's dispersion.", "check_against_measurements": {"summary": "Against measurements on dense films and bulk glasses of oxides and oxynitrides, this method's mean error, and its root-mean-square error in a change, were: density 1% low and 5% (45 cases); Young's modulus 18% low and 21% (29 cases); index 1% high and 3% (34 cases); dielectric constant κ 3% low and 37% (76 cases); Tauc gap 13% low and 23% (31 cases, and 1 with no value). Over amorphous materials of all sorts, they were 1% high and 2% for 50 bond lengths, and 1% high and 13% for 53 coordination numbers. No formation energy or thermal conductivity was compared.", "properties": {"density": {"bar": "met", "least_change_taken_as_resolved": "12%"}, "Young's modulus": {"bar": "missed, with an error in a change of 21% (23% among films), against a bar of 11% and 64% for predicting no change", "least_change_taken_as_resolved": "26%"}, "refractive index": {"bar": "missed, with an error in a change of 4.1% among films, against a bar of 3.5% and 19% for predicting no change", "least_change_taken_as_resolved": "7%"}, "dielectric constant κ": {"bar": "missed, with an error in a change of 37% (45% among films), against a bar of 15% and 90% for predicting no change", "least_change_taken_as_resolved": "57%"}, "mean bond length": {"bar": "missed, with an error in a change of 2.7% among films, against a bar of 2% and 22% for predicting no change", "least_change_taken_as_resolved": "4%"}, "mean coordination number": {"bar": "missed, with an error in a change of 13% (15% among films), against a bar of 10% and 69% for predicting no change", "least_change_taken_as_resolved": "17%"}}}, "atoms_in_the_cell": {"Ga": 14, "In": 12, "O": 61, "Sn": 11}, "density_g_per_cm3": 6.302, "youngs_modulus_gpa": 121.002, "mean_coordination": 5.459, "mean_bond_length_angstrom": 2.063, "formation_energy_ev_per_atom": -1.85, "bulk_modulus_gpa": 119.325, "shear_modulus_gpa": 45.456, "failures": [], "structure_from_the_learned_potential": {"cubic_cell_side_angstrom": 10.706, "positions_angstrom": {"Ga": [[8.76, 5.582, 6.093], [10.637, 10.691, 7.981], [1.045, 4.401, 8.9], [5.785, 2.505, 0.426], [0.475, 0.77, 0.034], [5.288, 4.161, 8.956], [9.156, 2.738, 6.902], [1.547, 2.17, 6.496], [7.745, 8.324, 0.121], [1.464, 7.472, 8.34], [5.79, 9.0, 4.485], [7.893, 0.586, 9.396], [4.779, 8.129, 1.418], [9.2, 6.609, 8.971]], "In": [[5.593, 1.154, 6.666], [7.209, 5.601, 1.395], [1.74, 8.691, 0.874], [2.548, 3.599, 1.266], [7.213, 3.07, 4.152], [3.908, 0.399, 1.726], [0.096, 5.81, 0.914], [3.358, 5.762, 6.564], [9.236, 7.951, 3.098], [0.443, 4.772, 4.575], [10.6, 8.375, 5.967], [7.159, 0.031, 2.013]], "O": [[5.058, 8.272, 8.548], [10.263, 2.289, 0.542], [7.422, 6.887, 3.124], [6.18, 7.271, 0.588], [3.638, 4.344, 2.723], [9.634, 0.023, 9.549], [7.966, 5.826, 7.758], [5.366, 2.177, 4.876], [2.83, 1.51, 3.213], [5.105, 5.637, 7.95], [8.541, 9.163, 1.571], [1.543, 4.723, 10.627], [10.698, 1.425, 3.985], [8.308, 1.515, 3.038], [1.957, 6.154, 4.866], [8.365, 2.42, 8.517], [4.542, 4.829, 5.211], [1.4, 0.598, 9.171], [9.74, 6.708, 4.943], [5.601, 1.652, 2.049], [7.252, 4.769, 5.465], [10.404, 7.139, 7.686], [2.409, 1.67, 0.498], [4.238, 3.519, 10.408], [4.795, 10.032, 5.666], [1.893, 5.655, 7.966], [3.824, 0.144, 8.026], [6.48, 7.512, 5.772], [6.276, 4.484, 2.899], [4.633, 7.472, 3.997], [6.844, 9.997, 10.59], [0.978, 7.513, 10.12], [9.299, 3.851, 4.03], [4.776, 2.653, 7.982], [8.924, 4.301, 1.322], [1.132, 9.319, 7.529], [2.19, 0.624, 5.721], [6.623, 0.14, 8.136], [9.956, 4.749, 9.351], [0.747, 4.159, 2.483], [2.986, 7.734, 7.172], [0.675, 10.404, 1.489], [6.725, 4.178, 10.297], [7.417, 9.915, 4.183], [7.557, 1.764, 0.173], [7.907, 8.043, 8.972], [7.959, 1.809, 5.799], [5.415, 9.532, 2.524], [8.934, 6.699, 0.211], [9.407, 10.026, 6.574], [2.065, 3.472, 5.344], [10.247, 9.554, 4.073], [3.863, 9.387, 0.247], [1.993, 2.973, 8.154], [10.595, 1.597, 6.949], [10.057, 4.294, 6.516], [3.202, 7.162, 1.667], [2.703, 9.495, 2.727], [4.822, 1.039, 10.305], [0.536, 7.312, 2.382], [1.847, 8.874, 4.951]], "Sn": [[3.204, 1.774, 9.269], [1.412, 0.008, 3.71], [9.928, 2.767, 2.505], [3.75, 3.139, 4.22], [8.989, 0.308, 4.828], [8.712, 3.369, 10.238], [2.58, 7.493, 3.558], [6.45, 7.185, 7.771], [5.183, 9.979, 9.396], [2.99, 9.634, 6.566], [6.036, 5.956, 4.373]]}}, "structure_relaxed_by_dft": {"cubic_cell_side_angstrom": 10.689, "positions_angstrom": {"Ga": [[8.752, 5.576, 6.098], [10.617, 10.663, 7.97], [1.022, 4.385, 8.865], [5.773, 2.519, 0.437], [0.475, 0.767, 0.039], [5.274, 4.165, 8.94], [9.128, 2.738, 6.893], [1.532, 2.162, 6.462], [7.748, 8.315, 0.116], [1.471, 7.455, 8.325], [5.787, 8.987, 4.466], [7.884, 0.579, 9.392], [4.774, 8.113, 1.397], [9.192, 6.602, 8.96]], "In": [[5.597, 1.161, 6.646], [7.197, 5.592, 1.396], [1.736, 8.675, 0.872], [2.548, 3.61, 1.255], [7.191, 3.055, 4.14], [3.899, 0.407, 1.722], [0.098, 5.805, 0.921], [3.354, 5.747, 6.55], [9.211, 7.955, 3.106], [0.439, 4.773, 4.561], [10.606, 8.351, 5.949], [7.15, 0.038, 2.006]], "O": [[5.055, 8.255, 8.557], [10.239, 2.287, 0.543], [7.406, 6.877, 3.121], [6.178, 7.253, 0.572], [3.599, 4.389, 2.731], [9.625, 0.001, 9.554], [7.939, 5.803, 7.765], [5.347, 2.17, 4.863], [2.817, 1.528, 3.197], [5.096, 5.641, 7.932], [8.544, 9.16, 1.569], [1.522, 4.712, 10.599], [0.003, 1.437, 3.984], [8.301, 1.505, 3.036], [1.947, 6.147, 4.871], [8.36, 2.398, 8.519], [4.541, 4.816, 5.206], [1.401, 0.59, 9.15], [9.719, 6.698, 4.926], [5.587, 1.662, 2.066], [7.239, 4.751, 5.463], [10.393, 7.098, 7.653], [2.397, 1.674, 0.493], [4.226, 3.531, 10.4], [4.8, 10.02, 5.657], [1.911, 5.641, 7.966], [3.814, 0.141, 8.012], [6.48, 7.508, 5.763], [6.255, 4.471, 2.891], [4.621, 7.452, 3.997], [6.827, 9.987, 10.583], [0.948, 7.507, 10.104], [9.278, 3.839, 4.04], [4.766, 2.651, 7.966], [8.901, 4.291, 1.338], [1.139, 9.29, 7.524], [2.182, 0.607, 5.7], [6.611, 0.143, 8.122], [9.922, 4.733, 9.33], [0.742, 4.162, 2.477], [3.012, 7.72, 7.164], [0.685, 10.392, 1.509], [6.72, 4.181, 10.28], [7.435, 9.875, 4.169], [7.545, 1.761, 0.192], [7.909, 8.054, 8.944], [7.922, 1.794, 5.799], [5.416, 9.513, 2.518], [8.916, 6.684, 0.218], [9.387, 9.987, 6.567], [2.061, 3.476, 5.324], [10.251, 9.554, 4.068], [3.844, 9.379, 0.235], [1.974, 2.956, 8.129], [10.56, 1.575, 6.914], [10.063, 4.286, 6.521], [3.194, 7.142, 1.652], [2.72, 9.486, 2.727], [4.812, 1.049, 10.293], [0.541, 7.306, 2.386], [1.858, 8.846, 4.94]], "Sn": [[3.192, 1.769, 9.247], [1.415, 0.013, 3.697], [9.914, 2.762, 2.509], [3.743, 3.145, 4.198], [8.983, 0.31, 4.831], [8.695, 3.364, 10.233], [2.58, 7.466, 3.548], [6.442, 7.182, 7.759], [5.172, 9.973, 9.379], [2.999, 9.613, 6.551], [6.028, 5.943, 4.37]]}}, "run_times": ["melt and quench on the learned potential PET-MAD-S 1.6 (with VASP's single points, to correct its pressure), 6 runs (98 to 101 atoms): 2,655 to 4,404 s each on 16 vCPUs (AMD EPYC).", "r²SCAN+rVV10 relaxation in VASP, 6 runs (98 to 101 atoms): 391 to 4,070 s each on 16 vCPUs (AMD EPYC, Intel Xeon).", "r²SCAN response to a field in VASP, 4 runs (98 to 101 atoms): 1,389 to 2,410 s each on 16 vCPUs (AMD EPYC, Intel Xeon).", "r²SCAN+rVV10 force constants in VASP, 4 runs (98 to 101 atoms): 1,283 to 2,653 s each on 16 vCPUs (AMD EPYC, Intel Xeon).", "r²SCAN+rVV10 elastic constants in VASP, 6 runs (98 to 101 atoms): 2,714 to 6,272 s each on 16 vCPUs (AMD EPYC).", "HSE06 levels in VASP, 4 runs (98 to 101 atoms): 250 to 465 s each on 16 vCPUs (AMD EPYC, Intel Xeon).", "r²SCAN optical spectrum in VASP, 4 runs (98 to 101 atoms): 1,644 to 2,142 s each on 16 vCPUs (AMD EPYC, Intel Xeon)."]}